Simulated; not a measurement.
{"material": "amorphous Ta₇₅La₂₅ oxide", "nominal_atomic_percent": {"La": 7.69, "O": 69.23, "Ta": 23.08}, "how_its_cells_were_made": "The learned potential PET-MAD-S 1.6 cooled 6 melts of about 104 atoms (starting temperature 3900 to 4400 K) at 86 to 96 K/ps, with its pressure corrected to DFT's, to 45% of their starting temperature, and then to 300 K in a few ps. VASP, in r²SCAN+rVV10 without spin, then relaxed each glass's atoms and volume at 0 K. Springs kept the hot anions from pairing. So fast a quench leaves more disorder than a real glass has, and the composition may really crystallise or unmix.", "cell": "Number 6 of 6. One cell's values scatter about the glass's.", "atoms_in_the_cell": {"La": 8, "O": 72, "Ta": 24}, "structure": {"method": "A learned potential's quench, last relaxed in r²SCAN+rVV10 by our DFT code.", "cubic_cell_side_angstrom": 11.42, "positions_angstrom": {"La": [[0.82, 5.57, 1.3], [9.64, 6.01, 9.57], [10.29, 6.12, 4.76], [5.47, 0.55, 1.12], [2.1, 0.19, 8.26], [9.19, 2.3, 7.22], [6.51, 11.12, 8.74], [9.07, 11.18, 0.67]], "O": [[6.77, 10.55, 11.06], [3.48, 2.04, 7.9], [3.6, 6.08, 5.52], [7.83, 6.94, 5.87], [10.27, 0.11, 6.12], [5.18, 1.24, 9.97], [1.41, 0.98, 6.01], [3.42, 10.94, 3.18], [7.78, 6.49, 8.49], [1.92, 4.85, 3.6], [6.13, 6.22, 3.94], [10.55, 4.7, 2.71], [2.93, 7.98, 7.39], [10.68, 6.45, 7.28], [3.69, 2.32, 1.37], [1.5, 3.33, 1.57], [7.68, 9.01, 1.31], [8.04, 7.28, 11.08], [2.79, 10.23, 6.02], [8.81, 6.53, 2.41], [4.87, 4.5, 7.7], [0.98, 4.14, 10.59], [1.08, 6.89, 5.58], [4.9, 9.0, 4.75], [1.28, 10.17, 10.03], [0.99, 9.49, 1.4], [4.21, 10.35, 8.25], [6.83, 8.74, 9.31], [7.44, 1.69, 0.36], [10.43, 8.64, 4.81], [6.16, 1.89, 7.34], [8.34, 4.68, 4.15], [4.03, 3.68, 10.15], [5.17, 9.53, 1.7], [4.33, 4.26, 3.0], [3.96, 6.35, 9.45], [5.34, 7.37, 7.18], [10.28, 1.7, 11.24], [0.43, 7.55, 9.4], [10.13, 9.35, 11.1], [1.83, 1.76, 10.46], [4.58, 8.63, 10.75], [1.47, 1.71, 3.6], [0.43, 9.22, 7.27], [10.04, 9.2, 2.32], [9.89, 3.57, 9.28], [6.83, 4.67, 1.79], [2.0, 5.62, 7.8], [2.25, 8.61, 3.85], [8.62, 2.66, 2.51], [0.02, 1.57, 8.44], [8.43, 1.22, 9.24], [8.88, 9.11, 7.36], [3.68, 2.17, 4.52], [3.24, 5.21, 0.62], [2.04, 7.54, 0.1], [7.64, 1.31, 5.41], [3.79, 7.08, 2.77], [10.6, 2.75, 5.3], [9.92, 0.61, 3.48], [0.78, 10.7, 4.15], [6.11, 1.72, 3.48], [7.51, 11.3, 2.42], [5.52, 6.85, 0.75], [9.02, 4.27, 0.19], [5.76, 3.8, 5.36], [4.64, 0.31, 5.67], [10.68, 6.95, 0.25], [6.86, 3.5, 9.59], [6.28, 9.63, 6.87], [0.48, 7.13, 3.1], [8.2, 4.34, 6.73]], "Ta": [[11.34, 1.2, 4.68], [10.33, 9.67, 6.35], [5.39, 5.67, 2.39], [2.39, 6.61, 4.24], [0.95, 7.22, 7.58], [8.05, 1.23, 3.53], [2.82, 0.34, 4.83], [0.37, 9.13, 3.13], [0.56, 8.82, 10.95], [2.69, 3.25, 11.33], [6.48, 8.62, 11.21], [7.24, 7.91, 7.48], [7.14, 5.14, 5.45], [9.17, 7.85, 1.15], [3.79, 6.93, 11.16], [4.08, 9.1, 3.14], [11.42, 2.5, 10.02], [4.97, 2.7, 8.74], [5.67, 1.91, 5.38], [3.87, 6.02, 7.52], [8.23, 2.72, 10.46], [8.79, 4.5, 2.08], [2.79, 3.14, 3.0], [4.34, 9.27, 6.76]]}}, "density": {"method": "The volume that VASP's r²SCAN+rVV10 gave after the learned potential's quench.", "known_error": "It was 4% from the measured density (root mean square) in 45 oxide glasses and dense films.", "g_per_cm3": 7.37}, "thermal_conductivity": {"method": "Calculated by the harmonic theory of Allen and Feldman, in r²SCAN+rVV10 without spin, by our plane-wave PAW DFT code. That relaxed the cell's atoms again at its volume, to 0.003 eV/Å, and found its force constants by perturbation theory, at 500 eV and Γ. They were interpolated to 4×4×4 wavevectors, with the long-ranged forces of the Born charges. A mode's diffusivity sums its couplings to the others by the heat flux, and we gave that sum's delta function a Gaussian's standard deviation of 1 meV, which is four spacings of the lower half of the modes. The modes have Bose–Einstein statistics, and the structure is frozen at every temperature. Anharmonicity, the long free paths of sound waves, any electrons' heat and a film's interfaces are left out.", "known_error": "It usually reads low, and it failed its check on films. For about 55 bulk oxide glasses at room temperature, it gave a median 0.8 of the measured value, and 0.65 to 1.1 for eight in ten. About a quarter of those were measured as diffusivities, which we multiplied by our own heat capacities. For 19 oxide and nitride films the median was 0.8 too, but that range was 0.5 to 1.6, and it predicted the changes between one laboratory's films no better than assuming none. In–Zn and In–Ga–Zn oxides read 0.45 to 0.75, and no oxide of Hf or Zr could be checked. Other temperatures are nearly unchecked, and the cold values can be much lower still, as Si₃N₄'s was at 100 K.", "at_300_k_w_per_m_k": 0.648, "along_x_y_and_z_at_300_k_w_per_m_k": [0.694, 0.565, 0.686], "by_temperature_w_per_m_k": {"100 K": 0.344, "150 K": 0.458, "200 K": 0.542, "250 K": 0.604, "300 K": 0.648, "400 K": 0.706, "500 K": 0.739, "600 K": 0.759}}, "dielectric_response": {"method": "Perturbation theory in r²SCAN+rVV10 by our DFT code, on a shifted 2×2×2 mesh, with the ions' part from the harmonic modes at Γ. One soft mode can dominate that part in a cell.", "known_error": "These weren't themselves checked against measurements. In 356 oxide cells both constants were a median 2% above those of a method in VASP, whose static constant erred by about 25% against measured oxides. That one was 1.6 to 1.8 times too high for five of nine films with much La or Zr, and only 0.4 to 0.6 of the four highest measured constants, those of Nb₂O₅, SrTa₂O₆, LaLuO₃ and a bismuth borate.", "electronic_dielectric_constant": 4.19, "static_dielectric_constant": 19.5, "mean_born_charges_e": {"La": 4.42, "O": -2.46, "Ta": 5.89}}, "run_times": ["r²SCAN+rVV10 relaxation, perturbation theory with a field and Allen–Feldman sums in our DFT code (104 atoms): 758 s on 16 vCPUs (AMD EPYC)."]}